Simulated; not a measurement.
{"material": "amorphous SiO₂/largely crystalline HfO₂ with an oxide layer of 75% Zr and 25% Y", "family": "dipole layers between amorphous silica and largely crystalline hafnia", "design": {"dopant": "Y", "codopant": "Zr", "share": 75}, "added_cations_1e14_per_cm2": {"Y": 1.81, "Zr": 5.44}, "method": "Learned potentials made this structure. NEP89 quenched the two films, and PET-MAD relaxed them, and then, with every mass set to 25 u, melted the middle of the stack at 5000 K, held it at 3200 K for 4.5 ps, cooled it to 1400 K in 9 ps and then to 100 K, and relaxed it. r²SCAN at 500 eV (PAW, Γ point, dipole correction) then relaxed it for up to 12 steps, towards 0.12 eV/Å. Atoms tagged 0 stayed where the potentials put them, and those tagged 2 moved as one body. The undoped stacks' and crystalline oxides' values were calculated beforehand in the DFT code, with the same PAW files. A threshold shift is the vacuum step of a blank, which is the same stack with a layer of HfO₂, less this stack's.", "check_against_measurements": "This method missed its check: for six elements, differences between mean shifts were 0.32 V off, where 0.25 was allowed and predicting no change gives 0.44. That supports a large change's direction, and not its size. The other quantities are unchecked. Measured with Y alone, in other stacks: −0.14 V for 0.1 nm of its oxide, and −0.22 V for 0.7 nm (Zheng et al., IEEE Transactions on Electron Devices, 2022). No measured shift was compared for Zr.", "limits": "There is no silicon channel, gate metal or fixed charge, and the layer was put at the interface by hand. The potentials have no explicit long-range electrostatics. PET-MAD's energies favour large dipoles more than r²SCAN's do, so it probably exaggerates differences between layers. The slab's free faces can set its gap. The melt's height is fixed by an assumed volume for each oxide, which the added thickness mostly repeats.", "note": "This is one small glass. Its step scatters from glass to glass by 0.6 to 1.2 V, depending on the layer, so only the mean of many is a prediction. A state's shares are as the DFT code divides it among the atoms, and another division would give other shares.", "zero_of_the_shifts": "The blank only adds HfO₂ to HfO₂, which should shift nothing, yet its vacuum step lies 0.26 ± 0.05 V from that of the stack with no layer, for an unknown cause. So the zero of these shifts is unsure by about that much, and those from the blank were mostly more negative than the measured ones. This layer's mean shift is negative from the blank and positive from the stack with no layer, so the calculation doesn't show which way it moves a threshold.", "threshold_shift_of_all_cells_V": {"mean": -0.12, "standard_error": 0.061, "cells": 127, "mean_from_the_stack_with_no_layer": 0.141}, "r2SCAN": {"vacuum_step_hafnia_less_silica_eV": -2.015, "slab_gap_eV": 4.294, "highest_filled_state_shares": {"O": 0.95, "Si": 0.03, "Hf": 0.0, "Zr": 0.01, "Y": 0.01}, "lowest_empty_state_shares": {"O": 0.39, "Si": 0.0, "Hf": 0.59, "Zr": 0.01, "Y": 0.0}, "threshold_shift_V": 0.091, "largest_force_left_eV_per_angstrom": 0.113, "dopants": {"Y": {"effective_coordination_number": 5.6, "oxygen_bond_angstrom": 2.293, "share_of_its_oxygens_on_Si": 0.42, "share_of_its_oxygens_on_Hf": 0.58}, "Zr": {"effective_coordination_number": 4.84, "oxygen_bond_angstrom": 2.06, "share_of_its_oxygens_on_Si": 0.6, "share_of_its_oxygens_on_Hf": 0.53}}, "Si_O_Si_bridges": 37, "oxygens_on_one_Si": 23, "O_O_bonds": 0}, "structure_from_the_learned_potentials": {"cell_angstrom": [10.5, 10.5, 29.0], "elements": "O O O O O Si O Si O O O O Si O Si O Si O Si O O O O Si O Si Si Si O Si O O O Si O Si Si O Si Si O O Si O O Si O Si O O O O O O O Si Si O O O O Si O O O O O O Si O O Si O O O O Hf O Hf Hf Hf Hf O O O O O O O Hf O O O O O O Hf O Hf Hf O O O O O O Hf O O O O Hf O Hf O O O Hf O Hf O O O O Hf O O O O O Hf Hf Hf O O Hf Hf O O Hf O Hf Hf Hf O O O Zr O Zr O O Y O O O Zr O O O Zr Zr Zr O Y O O", "tags": "11101000101010011001111111101001000111111101001000110011101000000100001011211122222121222121112122121111212211212121222222112212221211111211211211111111111111111111111", "positions_angstrom": [[3.633, 2.178, 9.936], [2.789, 7.634, 9.819], [1.502, 8.496, 12.62], [7.817, 4.798, 7.989], [8.856, 1.933, 11.773], [1.522, 1.25, 6.239], [5.402, 3.393, 7.732], [4.64, 0.647, 6.37], [4.27, 8.724, 12.19], [2.52, 8.545, 5.419], [1.415, 5.516, 9.814], [1.077, 5.396, 6.719], [4.185, 0.777, 9.381], [9.558, 6.74, 7.95], [8.636, 4.002, 6.833], [9.509, 1.021, 9.393], [2.844, 6.089, 10.324], [3.071, 0.876, 6.124], [10.462, 2.067, 8.592], [8.164, 0.453, 14.244], [0.314, 6.147, 13.684], [7.665, 6.606, 9.98], [5.091, 0.663, 13.225], [0.424, 4.415, 10.431], [0.599, 0.519, 11.425], [9.244, 6.251, 14.068], [4.414, 10.315, 12.054], [1.106, 8.886, 6.136], [8.817, 9.797, 11.48], [4.436, 5.568, 5.737], [0.708, 10.421, 5.676], [0.745, 2.945, 9.717], [4.964, 9.688, 5.736], [10.241, 6.297, 6.531], [1.336, 2.779, 5.633], [1.368, 10.078, 12.573], [5.265, 7.711, 12.945], [2.827, 0.301, 12.227], [6.611, 3.33, 15.716], [9.492, 0.675, 10.997], [3.946, 5.002, 9.711], [9.47, 4.892, 9.962], [2.011, 4.146, 6.265], [2.842, 5.131, 15.147], [1.316, 8.785, 7.762], [4.153, 4.334, 8.217], [0.789, 3.991, 11.922], [5.995, 3.208, 6.208], [0.04, 7.7, 5.753], [4.352, 5.691, 7.358], [2.901, 6.055, 11.937], [7.256, 4.494, 11.647], [7.597, 3.036, 6.102], [9.241, 5.176, 5.864], [2.915, 10.235, 9.283], [2.302, 3.565, 15.212], [7.34, 6.108, 11.511], [9.753, 3.099, 7.574], [8.41, 6.726, 12.608], [5.626, 4.54, 5.343], [3.855, 8.33, 7.657], [4.02, 8.399, 6.028], [4.667, 7.1, 5.292], [5.421, 1.825, 5.604], [1.115, 1.322, 7.784], [5.078, 0.16, 10.619], [2.792, 3.655, 7.618], [5.012, 0.698, 7.954], [2.661, 8.774, 8.68], [3.067, 4.83, 5.223], [8.124, 2.726, 16.071], [8.626, 5.834, 8.919], [6.024, 0.057, 15.863], [5.795, 0.665, 20.174], [2.322, 2.161, 23.775], [0.91, 2.745, 19.047], [5.568, 8.989, 17.015], [6.451, 8.647, 13.479], [7.572, 8.559, 23.348], [2.32, 5.973, 22.253], [0.572, 8.56, 23.351], [0.572, 3.308, 23.35], [7.572, 7.086, 21.96], [9.371, 10.454, 19.964], [0.571, 9.81, 21.766], [3.93, 7.897, 16.886], [0.572, 1.837, 21.961], [5.823, 7.414, 23.774], [0.572, 4.56, 21.768], [8.266, 9.246, 13.321], [9.32, 9.853, 23.722], [4.363, 7.018, 14.115], [2.278, 5.541, 19.965], [7.943, 6.712, 18.19], [9.321, 2.161, 23.774], [9.419, 5.801, 20.235], [4.072, 8.559, 23.352], [7.571, 1.836, 21.96], [8.013, 0.547, 16.234], [5.821, 5.972, 22.252], [9.666, 9.931, 16.273], [9.029, 4.023, 18.452], [6.169, 3.822, 19.012], [2.87, 2.629, 16.464], [2.321, 7.412, 23.777], [5.784, 5.979, 20.172], [5.821, 0.723, 22.25], [9.322, 7.412, 23.776], [5.705, 8.826, 19.103], [5.505, 2.452, 16.542], [4.07, 4.558, 21.769], [0.688, 9.639, 19.47], [7.571, 9.81, 21.765], [0.41, 4.573, 19.548], [4.07, 9.809, 21.767], [1.505, 7.896, 15.637], [2.319, 9.854, 23.725], [2.321, 0.724, 22.251], [0.572, 7.087, 21.961], [9.322, 0.724, 22.249], [5.822, 2.163, 23.775], [5.821, 4.604, 23.727], [1.279, 0.09, 17.735], [9.237, 6.008, 15.843], [7.572, 3.308, 23.351], [4.072, 1.836, 21.962], [7.658, 9.319, 17.565], [4.071, 7.085, 21.964], [7.569, 4.56, 21.767], [2.319, 4.603, 23.727], [5.595, 2.013, 18.561], [9.322, 5.973, 22.252], [7.444, 10.059, 19.512], [7.415, 1.156, 18.261], [3.937, 5.5, 17.744], [3.969, 9.67, 19.719], [4.241, 4.807, 19.569], [9.321, 4.602, 23.724], [2.445, 8.441, 19.43], [1.191, 9.814, 15.763], [5.822, 9.854, 23.724], [2.369, 1.76, 18.254], [7.64, 5.255, 19.426], [4.072, 3.308, 23.352], [0.035, 8.144, 18.236], [9.061, 7.915, 14.613], [2.308, 0.486, 20.093], [4.382, 1.314, 14.972], [3.091, 10.474, 15.429], [7.9, 3.205, 12.93], [8.769, 4.593, 14.002], [0.686, 5.246, 17.662], [2.26, 2.445, 11.614], [3.806, 2.845, 19.235], [0.699, 0.039, 13.964], [0.69, 3.461, 15.419], [4.825, 6.179, 15.994], [2.962, 2.71, 13.942], [6.295, 2.894, 14.183], [6.374, 7.486, 16.101], [8.966, 7.815, 16.896], [2.112, 6.811, 13.627], [9.731, 4.225, 16.532], [6.365, 4.86, 16.014], [2.082, 6.95, 17.739], [4.173, 0.41, 18.106], [5.867, 6.65, 11.895]]}, "structure_after_r2SCAN": {"cell_angstrom": [10.5, 10.5, 29.0], "elements": "O O O O O Si O Si O O O O Si O Si O Si O Si O O O O Si O Si Si Si O Si O O O Si O Si Si O Si Si O O Si O O Si O Si O O O O O O O Si Si O O O O Si O O O O O O Si O O Si O O O O Hf O Hf Hf Hf Hf O O O O O O O Hf O O O O O O Hf O Hf Hf O O O O O O Hf O O O O Hf O Hf O O O Hf O Hf O O O O Hf O O O O O Hf Hf Hf O O Hf Hf O O Hf O Hf Hf Hf O O O Zr O Zr O O Y O O O Zr O O O Zr Zr Zr O Y O O", "tags": "11101000101010011001111111101001000111111101001000110011101000000100001011211122222121222121112122121111212211212121222222112212221211111211211211111111111111111111111", "positions_angstrom": [[3.634, 2.215, 9.872], [2.761, 7.624, 9.808], [1.619, 8.608, 12.596], [7.817, 4.798, 7.989], [8.944, 1.936, 11.68], [1.522, 1.25, 6.239], [5.402, 3.393, 7.732], [4.64, 0.647, 6.37], [4.352, 8.82, 12.076], [2.52, 8.545, 5.419], [1.438, 5.47, 9.83], [1.077, 5.396, 6.719], [4.185, 0.802, 9.352], [9.558, 6.74, 7.95], [8.636, 4.002, 6.833], [9.501, 0.99, 9.323], [2.854, 6.087, 10.311], [3.071, 0.876, 6.124], [10.462, 2.067, 8.592], [8.364, 0.494, 14.108], [0.42, 6.246, 13.589], [7.687, 6.649, 9.962], [5.23, 0.739, 13.136], [0.411, 4.399, 10.434], [0.66, 0.515, 11.335], [9.357, 6.345, 14.003], [4.511, 10.416, 11.976], [1.106, 8.886, 6.136], [8.881, 9.776, 11.363], [4.436, 5.568, 5.737], [0.708, 10.421, 5.676], [0.728, 2.939, 9.723], [4.964, 9.688, 5.736], [10.241, 6.297, 6.531], [1.336, 2.779, 5.633], [1.492, 10.189, 12.493], [5.333, 7.816, 12.854], [2.935, 0.426, 12.13], [6.823, 3.447, 15.588], [9.561, 0.664, 10.917], [3.963, 5.001, 9.714], [9.473, 4.908, 9.966], [2.011, 4.146, 6.265], [3.004, 5.247, 15.059], [1.316, 8.785, 7.762], [4.153, 4.334, 8.217], [0.745, 3.975, 11.933], [5.995, 3.208, 6.208], [0.04, 7.7, 5.753], [4.352, 5.691, 7.358], [2.956, 6.063, 11.922], [7.336, 4.542, 11.631], [7.597, 3.036, 6.102], [9.241, 5.176, 5.864], [2.945, 10.222, 9.303], [2.515, 3.674, 15.1], [7.388, 6.152, 11.491], [9.753, 3.099, 7.574], [8.459, 6.804, 12.576], [5.626, 4.54, 5.343], [3.855, 8.33, 7.657], [4.02, 8.399, 6.028], [4.667, 7.1, 5.292], [5.421, 1.825, 5.604], [1.115, 1.322, 7.784], [5.166, 0.258, 10.548], [2.792, 3.655, 7.618], [5.012, 0.698, 7.954], [2.661, 8.774, 8.68], [3.067, 4.83, 5.223], [8.336, 2.839, 15.936], [8.626, 5.834, 8.919], [6.251, 0.193, 15.743], [6.075, 0.792, 20.032], [2.606, 2.313, 23.624], [1.172, 2.894, 18.873], [5.782, 9.114, 16.875], [6.523, 8.743, 13.387], [7.856, 8.71, 23.197], [2.604, 6.124, 22.102], [0.855, 8.712, 23.2], [0.856, 3.46, 23.199], [7.856, 7.237, 21.809], [9.638, 10.612, 19.83], [0.855, 9.962, 21.615], [4.128, 8.043, 16.794], [0.856, 1.989, 21.81], [6.106, 7.565, 23.623], [0.856, 4.712, 21.617], [8.352, 9.275, 13.201], [9.603, 10.004, 23.57], [4.436, 7.17, 14.044], [2.542, 5.687, 19.813], [8.202, 6.9, 18.088], [9.604, 2.313, 23.623], [9.695, 5.947, 20.087], [4.356, 8.71, 23.2], [7.854, 1.988, 21.809], [8.248, 0.667, 16.086], [6.105, 6.124, 22.101], [9.92, 10.073, 16.176], [9.277, 4.16, 18.315], [6.442, 3.963, 18.888], [3.134, 2.744, 16.326], [2.605, 7.564, 23.626], [6.053, 6.129, 20.024], [6.104, 0.875, 22.099], [9.605, 7.563, 23.625], [5.963, 8.964, 18.96], [5.742, 2.585, 16.452], [4.353, 4.71, 21.618], [0.955, 9.802, 19.342], [7.855, 9.961, 21.613], [0.671, 4.714, 19.393], [4.353, 9.96, 21.616], [1.652, 8.002, 15.564], [2.603, 10.005, 23.574], [2.604, 0.875, 22.1], [0.856, 7.238, 21.81], [9.605, 0.876, 22.098], [6.105, 2.314, 23.624], [6.104, 4.756, 23.576], [1.539, 0.24, 17.605], [9.394, 6.13, 15.759], [7.855, 3.46, 23.2], [4.355, 1.988, 21.81], [7.889, 9.444, 17.391], [4.355, 7.237, 21.813], [7.853, 4.711, 21.616], [2.602, 4.755, 23.576], [5.876, 2.149, 18.444], [9.606, 6.124, 22.1], [7.72, 10.187, 19.349], [7.689, 1.282, 18.127], [4.176, 5.625, 17.622], [4.24, 9.809, 19.579], [4.518, 4.935, 19.427], [9.605, 4.754, 23.573], [2.698, 8.598, 19.342], [1.432, 9.941, 15.654], [6.106, 10.006, 23.573], [2.642, 1.897, 18.126], [7.908, 5.417, 19.286], [4.355, 3.46, 23.201], [0.291, 8.302, 18.15], [9.22, 8.033, 14.519], [2.592, 0.651, 19.95], [4.616, 1.436, 14.892], [3.338, 10.576, 15.326], [8.1, 3.26, 12.853], [8.921, 4.68, 13.951], [0.91, 5.403, 17.515], [2.399, 2.608, 11.605], [4.081, 2.98, 19.097], [0.925, 0.237, 13.898], [0.909, 3.534, 15.319], [5.008, 6.304, 15.866], [3.174, 2.848, 13.823], [6.482, 2.945, 14.081], [6.54, 7.592, 15.966], [9.262, 7.968, 16.785], [2.211, 6.913, 13.592], [9.947, 4.345, 16.392], [6.551, 4.982, 15.83], [2.325, 7.087, 17.678], [4.442, 0.548, 17.964], [5.914, 6.689, 11.872]]}, "run_times": ["melt and quench of 2 cells with the learned potential PET-MAD, 64 runs (167 atoms): 2,131 to 6,857 s each on 4 vCPUs (AMD EPYC, Intel Xeon).", "r²SCAN relaxation, 127 runs (167 atoms): 118 to 1,053 s each on 16 vCPUs (AMD EPYC, Intel Xeon).", "HSE06 single point, 4 runs (167 atoms): 379 to 1,100 s each on 16 vCPUs (AMD EPYC)."]}